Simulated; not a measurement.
{"formula": "Fe3(PO4)2", "space_group": "P2_1/c", "property": "band gap", "method": {"name": "HSE06, without phonons or spin–orbit coupling", "program": "dft", "known_error": "In our tests on 44 magnetic insulators of 3d metals, HSE06 missed the measured gap, mostly an edge of absorption, by 0.7 eV on average, and was usually too wide."}, "notes": ["The least direct gap is taken within one spin.", "Excitations within a partly filled d shell can absorb light far below this gap.", "Coordinates of k are in the reciprocal axes of the conventional cell.", "The remaining notes are on the crystal's structure and ground state.", "A real form can lie above another if it is made at high pressure or temperature. DFT can also misrank two forms, as r²SCAN puts rutile above anatase, and hcp Co above bcc.", "r²SCAN+U can choose the wrong magnetic order, or give one to a crystal that really has none."], "caution": "The crystal's structure or ground state is in some doubt; see the notes after the results.", "structure": {"cell": {"a": 8.893, "b": 11.179, "c": 6.181, "beta": 99.75}, "sites": [["Fe", "4e", 0.0717, 0.1169, 0.1283], ["Fe", "4e", 0.2749, 0.0859, 0.6677], ["Fe", "4e", 0.3621, 0.6931, 0.6179], ["P", "4e", 0.0939, 0.6348, 0.891], ["P", "4e", 0.3966, 0.0877, 0.1946], ["O", "4e", 0.0561, 0.2057, 0.6079], ["O", "4e", 0.0746, 0.5617, 0.6746], ["O", "4e", 0.1317, 0.5607, 0.0982], ["O", "4e", 0.2254, 0.7235, 0.8739], ["O", "4e", 0.2747, 0.0878, 0.9832], ["O", "4e", 0.3023, 0.126, 0.3704], ["O", "4e", 0.4663, 0.5385, 0.7378], ["O", "4e", 0.479, 0.6791, 0.3257]], "relaxed_in": "r²SCAN+U (U = 2.5 eV on Fe)", "starting_structure": "a measured one from the Crystallography Open Database"}, "values": {"band_gap_eV": 3.8, "gap_type": "indirect, but nearly direct", "valence_top_at": "zone-boundary point k = (0, 0.5, 0.5)", "conduction_bottom_at": "Γ", "least_direct_gap_eV": 3.82, "least_direct_gap_at": "Γ", "sizes_of_the_largest_moments_within_atomic_spheres_μB": {"Fe": 3.41}}, "ground_state": {"method": "r²SCAN+U", "program": "dft", "energy_above_hull_meV_per_atom": 15, "band_gap_eV": 3.08, "magnetic_order": "ferrimagnetic"}, "notes_on_the_results": {"notes": ["Both edges belong to the spin of the positive moments.", "The remaining notes are on the crystal's structure and ground state.", "The crystal lies 15 meV per atom above another structure of this formula, a measured one (COD 9017503) in space group P2_1/c too but with its atoms arranged differently.", "Its opposed Fe moments are equal, as in an antiferromagnet, and it counts as ferrimagnetic only because no symmetry relates their sites."]}, "run_times": {"this_property": ["HSE06 single point with band energies (52 atoms, 12 k-points, bands at 7 k-points, spin-polarised): 1.8 min on 32 vCPUs (AMD EPYC)."]}}